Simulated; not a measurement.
{"material": "amorphous SiO₂/largely crystalline HfO₂ with an oxide layer of 50% B and 50% Mg", "family": "dipole layers between amorphous silica and largely crystalline hafnia", "design": {"dopant": "Mg", "codopant": "B", "share": 50}, "added_cations_1e14_per_cm2": {"B": 3.63, "Mg": 3.63}, "method": "Learned potentials made this structure. NEP89 quenched the two films, and PET-MAD relaxed them, and then, with every mass set to 25 u, melted the middle of the stack at 5000 K, held it at 3200 K for 4.5 ps, cooled it to 1400 K in 9 ps and then to 100 K, and relaxed it. r²SCAN at 500 eV (PAW, Γ point, dipole correction) then relaxed it for up to 12 steps, towards 0.12 eV/Å. Atoms tagged 0 stayed where the potentials put them, and those tagged 2 moved as one body. The undoped stacks' and crystalline oxides' values were calculated beforehand in the DFT code, with the same PAW files. A threshold shift is the vacuum step of a blank, which is the same stack with a layer of HfO₂, less this stack's.", "check_against_measurements": "This method missed its check: for six elements, differences between mean shifts were 0.32 V off, where 0.25 was allowed and predicting no change gives 0.44. That supports a large change's direction, and not its size. The other quantities are unchecked.", "limits": "There is no silicon channel, gate metal or fixed charge, and the layer was put at the interface by hand. The potentials have no explicit long-range electrostatics. PET-MAD's energies favour large dipoles more than r²SCAN's do, so it probably exaggerates differences between layers. The slab's free faces can set its gap. The melt's height is fixed by an assumed volume for each oxide, which the added thickness mostly repeats.", "note": "This is one small glass. Its step scatters from glass to glass by 0.6 to 1.2 V, depending on the layer, so only the mean of many is a prediction. A state's shares are as the DFT code divides it among the atoms, and another division would give other shares.", "zero_of_the_shifts": "The blank only adds HfO₂ to HfO₂, which should shift nothing, yet its vacuum step lies 0.26 ± 0.05 V from that of the stack with no layer, for an unknown cause. So the zero of these shifts is unsure by about that much, and those from the blank were mostly more negative than the measured ones. This layer's mean shift is negative from the blank and positive from the stack with no layer, so the calculation doesn't show which way it moves a threshold.", "threshold_shift_of_all_cells_V": {"mean": -0.23, "standard_error": 0.079, "cells": 127, "mean_from_the_stack_with_no_layer": 0.039}, "r2SCAN": {"vacuum_step_hafnia_less_silica_eV": -0.864, "slab_gap_eV": 3.653, "highest_filled_state_shares": {"O": 0.93, "Si": 0.03, "Hf": 0.01, "B": 0.02, "Mg": 0.01}, "lowest_empty_state_shares": {"O": 0.4, "Si": 0.0, "Hf": 0.6, "B": 0.0, "Mg": 0.0}, "threshold_shift_V": -0.087, "largest_force_left_eV_per_angstrom": 0.218, "dopants": {"B": {"effective_coordination_number": 3.17, "oxygen_bond_angstrom": 1.391, "share_of_its_oxygens_on_Si": 0.5, "share_of_its_oxygens_on_Hf": 0.5}, "Mg": {"effective_coordination_number": 3.58, "oxygen_bond_angstrom": 1.967, "share_of_its_oxygens_on_Si": 0.75, "share_of_its_oxygens_on_Hf": 0.33}}, "Si_O_Si_bridges": 38, "oxygens_on_one_Si": 18, "O_O_bonds": 0}, "structure_from_the_learned_potentials": {"cell_angstrom": [10.5, 10.5, 28.0], "elements": "O O O O Si O O Si O O O Si O O Si O O Si O O O O O O O O O O Si O Si O Si O O Si O Si O O O O Si O Si O O Si O O Si Si Si O O Si O O O O O Si Si O Si Si O Si Si Si O O O O O O O O O O Hf Hf Hf Hf Hf O Hf O O Hf Hf O O O O O O O O Hf O O O Hf Hf O Hf O O Hf Hf O Hf O O Hf O O O O O O Hf O O Hf Hf Hf O O Hf Hf Hf O Hf O O O O O O O O O O O B B O O O O O O O Mg B Mg O B Mg Mg", "tags": "010000101011000010001100101101100111011101101010101010001111111000110110212121212221211122121222221122121221111222212111122112112111222211111221111111111111111111", "positions_angstrom": [[1.927, 1.31, 7.48], [7.076, 8.377, 13.619], [3.949, 4.829, 5.708], [0.362, 1.265, 5.359], [1.901, 1.433, 5.847], [4.692, 8.739, 5.224], [6.61, 7.042, 11.459], [2.369, 4.428, 5.838], [1.32, 4.305, 11.348], [0.579, 6.617, 7.282], [3.331, 6.626, 13.448], [5.687, 6.639, 10.185], [9.398, 4.539, 7.059], [5.057, 4.369, 7.909], [8.849, 8.543, 5.904], [2.846, 0.21, 5.332], [1.19, 7.638, 12.031], [0.757, 1.27, 8.596], [10.086, 7.746, 5.183], [2.122, 8.178, 5.703], [10.211, 0.27, 16.253], [9.069, 8.314, 12.037], [7.41, 8.107, 5.271], [7.438, 3.297, 8.285], [5.469, 3.369, 10.225], [5.612, 6.641, 6.518], [5.057, 7.831, 9.282], [5.886, 10.167, 15.011], [5.364, 5.053, 6.478], [9.747, 5.885, 11.674], [4.74, 4.261, 11.386], [6.166, 9.104, 7.342], [8.04, 3.655, 6.808], [2.651, 9.108, 13.481], [10.47, 4.922, 9.337], [10.155, 8.456, 8.485], [9.86, 1.13, 7.791], [10.28, 4.536, 10.957], [3.427, 3.545, 11.944], [9.195, 3.446, 11.297], [2.357, 2.89, 5.285], [6.999, 9.463, 11.093], [7.448, 8.284, 12.053], [6.804, 4.389, 5.997], [8.294, 4.877, 15.614], [1.598, 4.3, 7.294], [5.415, 0.574, 12.356], [5.981, 8.136, 6.035], [7.198, 1.402, 10.471], [1.528, 5.65, 5.084], [6.142, 0.311, 10.86], [9.491, 1.085, 6.204], [6.211, 4.111, 9.017], [8.904, 10.156, 5.752], [3.611, 9.394, 7.53], [0.962, 7.053, 5.765], [5.778, 4.509, 12.573], [0.607, 9.69, 8.443], [10.138, 7.626, 9.806], [0.491, 1.722, 10.034], [6.707, 5.626, 9.37], [7.418, 9.581, 14.655], [5.21, 0.841, 13.972], [8.875, 8.168, 7.478], [4.966, 9.235, 8.421], [0.256, 5.11, 7.797], [6.137, 0.248, 19.244], [10.226, 7.384, 11.448], [3.306, 9.262, 5.931], [2.062, 7.542, 13.433], [5.139, 10.414, 9.552], [8.444, 2.309, 5.984], [2.543, 6.616, 22.854], [4.659, 5.647, 17.21], [2.539, 1.367, 22.857], [8.346, 0.239, 14.131], [6.041, 9.056, 22.913], [9.748, 5.42, 19.248], [4.288, 1.406, 20.903], [6.079, 5.554, 19.358], [9.542, 5.245, 21.383], [4.291, 2.659, 22.487], [0.792, 7.908, 22.485], [9.233, 9.557, 17.477], [7.79, 7.909, 22.484], [4.381, 0.391, 17.357], [0.812, 7.239, 18.805], [2.102, 2.702, 19.061], [7.79, 1.409, 20.902], [0.791, 2.658, 22.486], [0.754, 1.088, 18.802], [2.542, 9.056, 22.916], [2.122, 5.494, 19.172], [0.793, 4.13, 21.097], [0.787, 1.407, 20.901], [2.541, 3.808, 22.914], [9.54, 6.613, 22.855], [7.788, 6.658, 20.9], [0.625, 6.64, 16.912], [2.395, 3.082, 15.358], [6.039, 6.615, 22.855], [9.541, 3.804, 22.908], [4.431, 8.421, 17.074], [2.543, 10.495, 21.388], [2.794, 9.566, 17.511], [6.041, 1.366, 22.857], [6.041, 5.245, 21.384], [1.775, 1.125, 17.041], [9.388, 0.163, 19.248], [7.851, 6.335, 18.742], [4.102, 1.85, 18.699], [7.791, 9.382, 21.097], [6.041, 10.495, 21.387], [9.542, 9.053, 22.908], [6.042, 3.807, 22.912], [7.725, 1.758, 18.832], [4.289, 6.656, 20.898], [0.949, 7.161, 14.608], [7.725, 0.539, 17.296], [9.804, 2.595, 18.589], [6.051, 2.764, 18.305], [4.291, 4.129, 21.097], [4.291, 7.907, 22.485], [4.074, 4.244, 15.002], [9.239, 7.841, 18.548], [7.791, 2.659, 22.485], [6.034, 9.691, 17.372], [5.376, 4.027, 16.471], [4.291, 9.38, 21.098], [2.738, 7.95, 18.818], [0.814, 4.134, 18.44], [4.597, 6.936, 18.622], [9.543, 10.494, 21.385], [0.795, 9.381, 21.098], [2.541, 5.244, 21.384], [7.79, 4.131, 21.096], [3.792, 2.919, 17.047], [8.614, 3.403, 14.973], [7.88, 4.982, 17.207], [2.67, 0.211, 19.282], [9.49, 5.945, 15.288], [9.541, 1.362, 22.858], [0.79, 6.656, 20.9], [0.761, 9.317, 18.077], [1.762, 3.792, 13.622], [6.462, 7.942, 18.452], [2.147, 3.898, 12.345], [2.75, 10.06, 14.399], [7.752, 8.862, 16.126], [5.829, 2.214, 14.497], [1.959, 9.88, 15.556], [3.593, 0.671, 14.337], [1.019, 1.549, 14.828], [1.142, 3.978, 16.546], [4.445, 5.73, 10.701], [4.882, 5.655, 13.915], [1.066, 0.618, 15.88], [7.018, 3.483, 13.622], [6.749, 5.065, 14.987], [0.216, 6.547, 15.59], [8.96, 1.912, 10.277], [9.492, 1.62, 14.846]]}, "structure_after_r2SCAN": {"cell_angstrom": [10.5, 10.5, 28.0], "elements": "O O O O Si O O Si O O O Si O O Si O O Si O O O O O O O O O O Si O Si O Si O O Si O Si O O O O Si O Si O O Si O O Si Si Si O O Si O O O O O Si Si O Si Si O Si Si Si O O O O O O O O O O Hf Hf Hf Hf Hf O Hf O O Hf Hf O O O O O O O O Hf O O O Hf Hf O Hf O O Hf Hf O Hf O O Hf O O O O O O Hf O O Hf Hf Hf O O Hf Hf Hf O Hf O O O O O O O O O O O B B O O O O O O O Mg B Mg O B Mg Mg", "tags": "010000101011000010001100101101100111011101101010101010001111111000110110212121212221211122121222221122121221111222212111122112112111222211111221111111111111111111", "positions_angstrom": [[1.927, 1.31, 7.48], [7.15, 8.924, 13.423], [3.949, 4.829, 5.708], [0.362, 1.265, 5.359], [1.901, 1.433, 5.847], [4.692, 8.739, 5.224], [6.338, 7.244, 11.569], [2.369, 4.428, 5.838], [1.502, 4.062, 11.146], [0.579, 6.617, 7.282], [3.55, 7.193, 13.117], [5.585, 6.66, 10.21], [9.398, 4.539, 7.059], [5.057, 4.369, 7.909], [8.849, 8.543, 5.904], [2.846, 0.21, 5.332], [1.212, 8.016, 11.894], [0.757, 1.27, 8.596], [10.086, 7.746, 5.183], [2.122, 8.178, 5.703], [10.394, 1.291, 15.991], [9.002, 8.095, 12.001], [7.41, 8.107, 5.271], [7.438, 3.297, 8.285], [5.498, 3.327, 10.19], [5.612, 6.641, 6.518], [5.0, 7.852, 9.287], [6.122, 10.758, 14.749], [5.364, 5.053, 6.478], [10.189, 5.878, 11.735], [4.806, 4.273, 11.321], [6.166, 9.104, 7.342], [8.04, 3.655, 6.808], [2.688, 9.615, 13.221], [10.456, 4.859, 9.338], [10.152, 8.46, 8.476], [9.86, 1.13, 7.791], [10.465, 4.494, 10.97], [3.581, 3.52, 12.005], [9.355, 3.49, 11.541], [2.357, 2.89, 5.285], [7.216, 9.468, 10.739], [7.429, 8.413, 11.92], [6.804, 4.389, 5.997], [8.42, 5.596, 15.293], [1.598, 4.3, 7.294], [5.544, 0.539, 12.076], [5.981, 8.136, 6.035], [7.381, 1.44, 10.305], [1.528, 5.65, 5.084], [6.311, 0.342, 10.628], [9.491, 1.085, 6.204], [6.23, 4.123, 9.008], [8.904, 10.156, 5.752], [3.611, 9.394, 7.53], [0.962, 7.053, 5.765], [5.937, 4.819, 12.285], [0.607, 9.685, 8.445], [10.122, 7.59, 9.771], [0.54, 1.672, 10.059], [6.668, 5.657, 9.452], [7.643, 10.172, 14.344], [5.361, 1.219, 13.558], [8.875, 8.168, 7.478], [4.966, 9.235, 8.421], [0.256, 5.11, 7.797], [6.144, 1.224, 18.865], [10.32, 7.42, 11.404], [3.306, 9.262, 5.931], [2.23, 8.022, 13.202], [5.215, 10.482, 9.43], [8.444, 2.309, 5.984], [2.633, 7.567, 22.465], [4.654, 6.7, 16.764], [2.629, 2.318, 22.468], [8.618, 0.773, 13.751], [6.131, 10.007, 22.524], [9.783, 6.338, 18.901], [4.378, 2.357, 20.514], [6.158, 6.463, 18.934], [9.632, 6.196, 20.993], [4.381, 3.61, 22.098], [0.882, 8.859, 22.095], [9.406, 10.467, 17.131], [7.88, 8.86, 22.095], [4.551, 1.312, 16.908], [0.934, 8.207, 18.496], [2.089, 3.697, 18.648], [7.88, 2.36, 20.513], [0.881, 3.609, 22.096], [0.905, 2.149, 18.344], [2.632, 10.008, 22.527], [2.254, 6.45, 18.83], [0.883, 5.081, 20.707], [0.877, 2.359, 20.512], [2.632, 4.759, 22.525], [9.63, 7.564, 22.466], [7.878, 7.61, 20.511], [0.67, 7.226, 16.752], [2.662, 3.817, 15.141], [6.129, 7.566, 22.465], [9.631, 4.755, 22.519], [4.532, 9.346, 16.739], [2.634, 11.446, 20.998], [2.925, 10.494, 17.144], [6.131, 2.317, 22.468], [6.131, 6.196, 20.994], [2.042, 2.031, 16.578], [9.554, 1.135, 18.87], [7.952, 7.289, 18.372], [4.407, 2.666, 18.361], [7.881, 10.333, 20.708], [6.131, 11.446, 20.998], [9.632, 10.004, 22.519], [6.132, 4.758, 22.522], [7.969, 2.693, 18.433], [4.379, 7.607, 20.508], [1.261, 7.679, 14.497], [7.852, 1.378, 16.958], [9.873, 3.587, 18.144], [6.296, 3.695, 17.941], [4.381, 5.081, 20.708], [4.381, 8.858, 22.095], [4.434, 4.846, 14.726], [9.367, 8.792, 18.276], [7.882, 3.61, 22.096], [6.168, 10.571, 17.004], [5.557, 5.074, 16.338], [4.381, 10.331, 20.709], [2.854, 8.92, 18.507], [0.903, 5.182, 17.99], [4.667, 7.883, 18.268], [9.633, 11.446, 20.996], [0.885, 10.332, 20.709], [2.632, 6.196, 20.995], [7.881, 5.082, 20.706], [3.984, 3.942, 16.933], [8.74, 4.066, 14.795], [7.896, 5.87, 16.847], [2.778, 1.18, 18.879], [9.672, 6.595, 14.984], [9.632, 2.314, 22.468], [0.88, 7.607, 20.511], [0.9, 10.152, 17.637], [2.004, 4.594, 13.42], [6.554, 8.874, 18.129], [2.326, 4.084, 12.23], [2.829, 10.622, 14.074], [8.033, 9.588, 15.841], [6.036, 2.602, 13.798], [1.987, 10.635, 15.214], [3.775, 1.118, 13.997], [1.234, 2.324, 14.378], [1.335, 4.792, 16.136], [4.331, 5.69, 10.584], [5.142, 6.214, 13.451], [1.248, 1.471, 15.479], [7.232, 3.999, 13.381], [6.932, 5.782, 14.591], [0.396, 7.122, 15.38], [9.153, 1.841, 10.647], [9.695, 2.351, 14.387]]}, "run_times": ["melt and quench of 2 cells with the learned potential PET-MAD, 64 runs (162 atoms): 2,674 to 4,575 s each on 4 vCPUs (AMD EPYC, Intel Xeon).", "r²SCAN relaxation, 128 runs (162 atoms): 99 to 1,332 s each on 16 vCPUs (AMD EPYC, Intel Xeon).", "HSE06 single point, 4 runs (162 atoms): 365 to 832 s each on 16 vCPUs (AMD EPYC, Intel Xeon)."]}